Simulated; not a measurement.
{"formula": "MoIrSi", "space_group": "Pnma", "property": "relaxed structure and formation energy", "method": {"name": "r²SCAN", "program": "our DFT code", "known_error": "On alloys and other crystals with few anions or none in our tests, it missed measured formation enthalpies by 0.05 eV per atom and volumes by 1.5% on average. Its competing phases and elements may have used one too. Put on one zero, their energies agreed within 0.13 meV per atom in nine of ten, but about one magnetic run in fifty ended in another state."}, "notes": ["A learned potential took the relaxation's first steps, and DFT finished it. No distortion of lower symmetry was looked for, except any that an order of spins or orbitals brings, so the crystal may be unstable against one.", "The values with spin–orbit coupling rest on a further run, with no atom moved and the spins started along c. All the others leave it out. In our tests on six compounds, our DFT code and VASP differed by 0.01 eV per atom on average in the coupling's effect on the formation energy.", "The hull is built from a list of measured and predicted phases of these elements, in the same method. Most of those were relaxed by a learned potential and then loosely by DFT, which in a few left the potential's cell as it was.", "In our tests the cohesive energies of 22 transition metals missed by 0.4 eV per atom on average, and a compound carries its elements' errors in proportion.", "The states at the Fermi level are averaged over about 0.1 eV.", "The formation energy is relative to bcc Mo, fcc Ir and diamond Si.", "Our list of phases has no other structure of this formula, so none was compared.", "r²SCAN can give a metal moments that are too large, or that the real one lacks, and can choose the wrong order."], "values": {"formation_energy_eV_per_atom": -0.567, "energy_above_hull_meV_per_atom": 0, "cohesive_energy_eV_per_atom": 6.37, "band_gap_eV": 0.0, "states_at_fermi_level_per_eV_per_atom": 0.27, "unenhanced_sommerfeld_coefficient_mJ_per_K2_per_mol_of_atoms": 0.63, "density_g_per_cm3": 12.35, "volume_Å3_per_atom": 14.17, "magnetic_order": "antiferromagnetic", "kind_of_order_is_decided_in_this_method": true, "net_moment_μB_per_formula_unit": 0.0, "formation_energy_with_spin_orbit_eV_per_atom": -0.556, "band_gap_with_spin_orbit_eV": 0.0, "states_at_fermi_level_with_spin_orbit_per_eV_per_atom": 0.29, "dimensions_of_bonding": 3, "is_polar": false, "nearest_neighbours_Å": {"Ir–Si": 2.35, "Mo–Si": 2.53}, "neighbours": {"Mo": "5 Si (1 at 2.53, 2 at 2.66 and 2 at 2.76 Å), 6 Ir (1 at 2.89 and 5 at 2.90 Å) and 4 Mo (2 at 3.10 and 2 at 3.31 Å)", "Ir": "4 Si (1 at 2.35, 2 at 2.40 and 1 at 2.42 Å), 2 Ir at 2.79 Å and 6 Mo (1 at 2.89 and 5 at 2.90 Å) [distorted cuboctahedron]", "Si": "4 Ir (1 at 2.35, 2 at 2.40 and 1 at 2.42 Å) and 5 Mo (1 at 2.53, 2 at 2.66 and 2 at 2.76 Å)"}, "shortest_distances_of_other_pairs_Å": {"Si–Si": 3.61}, "lowest_mixture_of_other_formulas": [{"formula": "IrSi", "space_group": "Pnma", "share_of_atoms": 0.5, "formation_energy_eV_per_atom": -0.731, "structure_is_from": "the Materials Project"}, {"formula": "Mo3Si", "space_group": "Pm-3n", "share_of_atoms": 0.333, "formation_energy_eV_per_atom": -0.329, "structure_is_from": "the Materials Project"}, {"formula": "MoIr", "space_group": "Pmma", "share_of_atoms": 0.167, "formation_energy_eV_per_atom": -0.34, "structure_is_from": "the Materials Project"}], "energy_above_that_mixture_meV_per_atom": -35}, "structure": {"cell": {"a": 6.226, "b": 3.848, "c": 7.099}, "sites": [["Mo", "4c", 0.0267, 0.25, 0.1699], ["Ir", "4c", 0.1455, 0.25, 0.5636], ["Si", "4c", 0.262, 0.25, 0.8785]], "relaxed_in": "r²SCAN", "before_relaxation": {"source": "a calculated one from the Open Quantum Materials Database", "space_group": "Pnma", "cell": {"a": 6.218, "b": 3.894, "c": 7.136}, "sites": [["Mo", "4c", 0.0269, 0.25, 0.1694], ["Ir", "4c", 0.146, 0.25, 0.5633], ["Si", "4c", 0.2601, 0.25, 0.8785]]}}, "notes_on_the_results": {"notes": ["The relaxed crystal is itself among the listed phases, one from OQMD.", "It has no gap, as the valence and conduction bands overlap, by at least 0.35 eV.", "With spin–orbit coupling it has no gap, as the valence and conduction bands overlap by at least 0.33 eV. Without it there is none, as they overlap by at least 0.35 eV. The two overlaps come from different k-points, so a change in them needn't all be the coupling's."]}, "run_times": {"relaxation_and_ground_state": ["The learned potential PET-MAD, first guess at the structure, which DFT may not use (12 atoms): 11 s on 4 vCPUs (AMD EPYC).", "Our DFT code, r²SCAN single point, 4 runs (12 atoms): from 5 s (48 k-points, spin-polarised) to 51 s (540 k-points, spin-polarised) on 4 vCPUs, summing to 1.9 min.", "Our DFT code, r²SCAN single point, 18 runs (spin-polarised): from 10 s (12 atoms, 280 k-points, light settings) to 47 s (12 atoms, 512 k-points) on 16 vCPUs (AMD EPYC), summing to 6.0 min.", "Our DFT code, r²SCAN relaxation, 2 runs (12 atoms, 224 k-points, spin-polarised): 42 s (5 steps) and 59 s (7 steps) on 4 vCPUs (Intel Xeon 6975P-C).", "Our DFT code, r²SCAN relaxation (12 atoms, 224 k-points, spin-polarised, 5 steps): 42 s on 16 vCPUs (AMD EPYC).", "Our DFT code, r²SCAN single point (24 atoms, 160 k-points, spin-polarised, light settings): 40 s on 16 vCPUs (AMD EPYC).", "Our DFT code, r²SCAN single point with band energies, 3 runs (12 atoms, 540 k-points, spin-polarised): from 37 s (bands at 35 k-points) to 2.3 min (bands at 15 k-points) on 4 vCPUs (AMD EPYC), summing to 4.2 min.", "Our DFT code, r²SCAN single point with density of states (12 atoms, 108 k-points, 864-point k-mesh for the density of states, spin-polarised): 10 s on 16 vCPUs (AMD EPYC).", "Our DFT code, r²SCAN+SOC single point with density of states (12 atoms, 108 k-points, 864-point k-mesh for the density of states): 1.8 min on 16 vCPUs (AMD EPYC).", "Our DFT code, r²SCAN+SOC single point with band energies (12 atoms, 108 k-points, bands at 19 k-points): 6.0 min on 4 vCPUs (Intel Xeon 6975P-C).", "Together these used 3.4 vCPU-hours."]}}